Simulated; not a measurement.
{"material": "amorphous SiO₂/largely crystalline HfO₂ with an oxide layer of 75% La and 25% Zr", "family": "dipole layers between amorphous silica and largely crystalline hafnia", "design": {"dopant": "La", "codopant": "Zr", "share": 25}, "added_cations_1e14_per_cm2": {"La": 5.44, "Zr": 1.81}, "method": "Learned potentials made this structure. NEP89 quenched the two films, and PET-MAD relaxed them, and then, with every mass set to 25 u, melted the middle of the stack at 5000 K, held it at 3200 K for 4.5 ps, cooled it to 1400 K in 9 ps and then to 100 K, and relaxed it. r²SCAN at 500 eV (PAW, Γ point, dipole correction) then relaxed it for up to 12 steps, towards 0.12 eV/Å. Atoms tagged 0 stayed where the potentials put them, and those tagged 2 moved as one body. The undoped stacks' and crystalline oxides' values were calculated beforehand in the DFT code, with the same PAW files. A threshold shift is the vacuum step of a blank, which is the same stack with a layer of HfO₂, less this stack's.", "check_against_measurements": "This method missed its check: for six elements, differences between mean shifts were 0.32 V off, where 0.25 was allowed and predicting no change gives 0.44. That supports a large change's direction, and not its size. The other quantities are unchecked. No measured shift was compared for Zr.", "limits": "There is no silicon channel, gate metal or fixed charge, and the layer was put at the interface by hand. The potentials have no explicit long-range electrostatics. PET-MAD's energies favour large dipoles more than r²SCAN's do, so it probably exaggerates differences between layers. The slab's free faces can set its gap. The melt's height is fixed by an assumed volume for each oxide, which the added thickness mostly repeats.", "note": "This is one small glass. Its step scatters from glass to glass by 0.6 to 1.2 V, depending on the layer, so only the mean of many is a prediction. A state's shares are as the DFT code divides it among the atoms, and another division would give other shares.", "zero_of_the_shifts": "The blank only adds HfO₂ to HfO₂, which should shift nothing, yet its vacuum step lies 0.26 ± 0.05 V from that of the stack with no layer, for an unknown cause. So the zero of these shifts is unsure by about that much, and those from the blank were mostly more negative than the measured ones.", "threshold_shift_of_all_cells_V": {"mean": -0.582, "standard_error": 0.071, "cells": 128, "mean_from_the_stack_with_no_layer": -0.317}, "r2SCAN": {"vacuum_step_hafnia_less_silica_eV": -1.399, "slab_gap_eV": 4.019, "highest_filled_state_shares": {"O": 0.94, "Si": 0.01, "Hf": 0.01, "La": 0.03, "Zr": 0.01}, "lowest_empty_state_shares": {"O": 0.39, "Si": 0.0, "Hf": 0.61, "La": 0.0, "Zr": 0.0}, "threshold_shift_V": -0.241, "largest_force_left_eV_per_angstrom": 0.088, "dopants": {"La": {"effective_coordination_number": 4.62, "oxygen_bond_angstrom": 2.396, "share_of_its_oxygens_on_Si": 0.52, "share_of_its_oxygens_on_Hf": 0.43}, "Zr": {"effective_coordination_number": 4.68, "oxygen_bond_angstrom": 2.043, "share_of_its_oxygens_on_Si": 0.3, "share_of_its_oxygens_on_Hf": 0.5}}, "Si_O_Si_bridges": 42, "oxygens_on_one_Si": 12, "O_O_bonds": 0}, "HSE06_on_that_structure": {"vacuum_step_hafnia_less_silica_eV": -1.536, "slab_gap_eV": 4.973}, "structure_from_the_learned_potentials": {"cell_angstrom": [10.5, 10.5, 29.0], "elements": "O O Si O Si O Si O O O O Si O Si O O Si O O O O O O Si O O O O Si O O O Si Si Si O O Si O O Si O Si O O Si Si O O Si O Si Si O Si Si O O O O O O O O O O O Si O O Si Si O O Hf Hf O O O Hf Hf O O O O Hf Hf O Hf O Hf Hf O O O O O O O Hf Hf O O O O O O O O O Hf Hf O O O Hf Hf O O Hf O Hf O O O O Hf O Hf Hf O Hf Hf O O O O O Hf O Hf O O O O La La O O La O O O O O Zr O La O Zr O La O O La", "tags": "000011001110110101010000001100001000010110110011101011110100011001001010111221221112122122212111212211112111122112121222212221112221122212121221111111111111111111111", "positions_angstrom": [[2.664, 7.051, 7.262], [5.564, 3.476, 7.734], [6.219, 0.589, 6.764], [2.446, 10.055, 8.674], [3.777, 3.121, 11.643], [7.658, 0.194, 10.496], [6.163, 3.412, 6.233], [1.375, 8.033, 5.23], [5.467, 10.211, 12.344], [6.699, 6.371, 9.759], [10.303, 8.24, 11.826], [8.824, 4.387, 7.051], [5.474, 6.648, 11.954], [9.493, 2.044, 13.106], [7.292, 1.156, 7.876], [0.448, 5.643, 11.282], [5.41, 6.345, 5.74], [4.09, 7.008, 9.652], [6.736, 7.254, 5.431], [0.301, 10.106, 10.096], [0.376, 8.959, 7.481], [8.032, 5.595, 7.731], [9.531, 3.603, 8.292], [0.558, 3.048, 8.314], [3.46, 4.846, 8.312], [6.916, 9.828, 6.029], [4.979, 3.425, 12.685], [7.396, 8.548, 14.518], [0.179, 8.973, 5.883], [4.008, 6.889, 5.046], [3.392, 2.081, 8.334], [5.607, 4.732, 5.416], [0.932, 4.011, 11.283], [7.649, 8.38, 6.221], [3.836, 6.4, 8.19], [9.908, 4.815, 5.911], [5.872, 1.86, 5.767], [0.3, 9.89, 11.742], [5.21, 6.528, 7.338], [1.19, 7.749, 9.642], [7.568, 5.184, 15.583], [7.77, 8.082, 7.832], [5.48, 7.231, 10.473], [9.201, 6.887, 9.774], [9.162, 8.438, 5.584], [3.307, 0.58, 7.712], [7.93, 6.792, 8.779], [1.726, 9.909, 12.464], [10.407, 3.278, 12.317], [0.934, 4.253, 5.805], [2.438, 4.109, 11.888], [4.21, 3.451, 8.598], [7.083, 1.427, 9.498], [5.518, 0.961, 9.919], [1.071, 9.243, 8.935], [6.103, 10.244, 10.866], [0.987, 2.714, 5.184], [4.501, 3.576, 10.214], [1.383, 4.032, 7.335], [1.86, 5.415, 5.172], [4.829, 0.07, 7.46], [1.011, 3.246, 9.854], [7.445, 2.884, 10.01], [2.594, 0.757, 6.257], [7.766, 3.491, 6.252], [7.932, 2.489, 12.961], [0.278, 0.039, 5.376], [2.464, 6.873, 5.642], [5.866, 8.767, 10.258], [0.528, 1.597, 7.565], [0.05, 7.139, 10.631], [1.073, 1.298, 6.035], [2.229, 5.02, 18.528], [1.424, 4.458, 15.833], [8.892, 5.326, 19.814], [2.526, 8.736, 23.534], [1.055, 8.739, 22.14], [3.245, 1.629, 11.676], [9.026, 8.747, 21.933], [2.527, 1.734, 23.533], [8.992, 8.776, 19.703], [10.284, 0.022, 20.262], [4.787, 5.608, 18.111], [1.38, 10.487, 23.954], [9.862, 2.047, 14.683], [2.526, 5.232, 23.531], [10.443, 3.485, 22.418], [1.977, 1.954, 18.777], [7.78, 5.237, 23.518], [3.824, 6.984, 23.903], [5.189, 6.986, 22.428], [3.646, 1.568, 19.712], [3.823, 10.485, 23.908], [7.249, 2.187, 18.836], [0.522, 7.9, 14.984], [9.997, 5.498, 18.164], [9.026, 1.736, 21.936], [9.834, 1.318, 17.996], [1.058, 5.234, 22.135], [5.187, 10.486, 22.43], [3.696, 5.428, 19.821], [7.783, 7.142, 19.913], [1.629, 10.166, 16.58], [4.634, 3.726, 16.401], [3.772, 8.74, 21.947], [7.747, 10.404, 19.845], [10.258, 6.953, 20.323], [4.602, 3.512, 20.014], [2.429, 7.322, 17.275], [6.302, 8.737, 22.134], [5.19, 3.485, 22.427], [1.016, 0.2, 18.38], [9.743, 3.481, 20.221], [6.304, 1.734, 22.141], [0.045, 8.673, 18.34], [10.445, 6.986, 22.416], [3.903, 8.714, 19.849], [9.077, 6.989, 23.886], [6.634, 10.484, 23.952], [7.779, 8.737, 23.519], [9.03, 5.238, 21.932], [6.454, 7.031, 18.391], [1.379, 3.486, 23.954], [9.075, 10.489, 23.896], [3.776, 1.733, 21.947], [4.992, 10.479, 20.308], [2.248, 8.514, 15.676], [3.159, 6.39, 14.988], [7.781, 1.735, 23.523], [10.441, 10.489, 22.42], [3.824, 3.482, 23.903], [6.397, 0.095, 18.292], [8.919, 1.633, 19.791], [6.304, 5.237, 22.133], [6.635, 3.49, 23.948], [1.382, 6.983, 23.949], [5.082, 6.962, 20.28], [9.074, 3.488, 23.889], [1.005, 6.798, 18.631], [3.776, 5.232, 21.947], [5.906, 3.555, 18.056], [1.058, 1.737, 22.138], [6.636, 6.988, 23.947], [2.574, 10.135, 19.558], [4.893, 1.575, 18.16], [8.715, 9.458, 15.821], [5.952, 2.34, 14.729], [7.369, 3.766, 16.462], [9.862, 0.551, 12.44], [10.044, 3.328, 16.622], [6.929, 6.416, 16.479], [7.118, 4.959, 18.951], [6.715, 5.092, 14.207], [6.992, 0.474, 16.466], [7.761, 8.723, 17.936], [3.183, 5.159, 16.56], [3.691, 8.99, 14.386], [5.548, 7.413, 14.18], [2.515, 7.154, 19.995], [3.572, 0.143, 13.043], [4.051, 1.324, 14.459], [0.696, 5.861, 14.164], [5.19, 8.75, 18.262], [9.175, 5.236, 15.273], [6.871, 4.268, 11.677]]}, "structure_after_r2SCAN": {"cell_angstrom": [10.5, 10.5, 29.0], "elements": "O O Si O Si O Si O O O O Si O Si O O Si O O O O O O Si O O O O Si O O O Si Si Si O O Si O O Si O Si O O Si Si O O Si O Si Si O Si Si O O O O O O O O O O O Si O O Si Si O O Hf Hf O O O Hf Hf O O O O Hf Hf O Hf O Hf Hf O O O O O O O Hf Hf O O O O O O O O O Hf Hf O O O Hf Hf O O Hf O Hf O O O O Hf O Hf Hf O Hf Hf O O O O O Hf O Hf O O O O La La O O La O O O O O Zr O La O Zr O La O O La", "tags": "000011001110110101010000001100001000010110110011101011110100011001001010111221221112122122212111212211112111122112121222212221112221122212121221111111111111111111111", "positions_angstrom": [[2.664, 7.051, 7.262], [5.564, 3.476, 7.734], [6.219, 0.589, 6.764], [2.446, 10.055, 8.674], [3.784, 3.079, 11.618], [7.713, 0.182, 10.457], [6.163, 3.412, 6.233], [1.375, 8.033, 5.23], [5.661, 10.59, 12.471], [6.699, 6.498, 9.755], [10.362, 8.108, 11.779], [8.824, 4.387, 7.051], [5.421, 6.546, 11.913], [9.51, 1.895, 12.996], [7.292, 1.156, 7.876], [0.467, 5.529, 11.177], [5.41, 6.345, 5.74], [4.094, 7.082, 9.618], [6.736, 7.254, 5.431], [0.301, 10.012, 10.07], [0.376, 8.959, 7.481], [8.032, 5.595, 7.731], [9.531, 3.603, 8.292], [0.558, 3.048, 8.314], [3.46, 4.846, 8.312], [6.916, 9.828, 6.029], [4.978, 3.342, 12.667], [7.83, 8.614, 14.084], [0.179, 8.973, 5.883], [4.008, 6.889, 5.046], [3.392, 2.081, 8.334], [5.607, 4.732, 5.416], [0.949, 3.9, 11.241], [7.649, 8.38, 6.221], [3.836, 6.4, 8.19], [9.908, 4.815, 5.911], [5.872, 1.86, 5.767], [0.312, 9.758, 11.697], [5.21, 6.528, 7.338], [1.234, 7.676, 9.587], [7.908, 5.087, 15.18], [7.77, 8.082, 7.832], [5.449, 7.272, 10.503], [9.236, 6.829, 9.721], [9.162, 8.438, 5.584], [3.307, 0.58, 7.712], [7.941, 6.797, 8.766], [1.723, 9.816, 12.448], [10.444, 3.114, 12.236], [0.934, 4.253, 5.805], [2.435, 4.063, 11.892], [4.21, 3.451, 8.598], [7.132, 1.429, 9.485], [5.572, 1.003, 9.945], [1.101, 9.19, 8.915], [6.178, 10.356, 10.963], [0.987, 2.714, 5.184], [4.504, 3.59, 10.207], [1.383, 4.032, 7.335], [1.86, 5.415, 5.172], [4.829, 0.07, 7.46], [1.073, 3.159, 9.824], [7.528, 2.882, 9.953], [2.594, 0.757, 6.257], [7.766, 3.491, 6.252], [7.971, 2.375, 12.876], [0.278, 0.039, 5.376], [2.464, 6.873, 5.642], [5.748, 8.846, 10.566], [0.528, 1.597, 7.565], [0.091, 7.044, 10.559], [1.073, 1.298, 6.035], [2.598, 4.943, 18.109], [1.762, 4.29, 15.472], [9.275, 5.24, 19.373], [2.925, 8.641, 23.081], [1.455, 8.644, 21.688], [3.222, 1.598, 11.537], [9.426, 8.652, 21.48], [2.927, 1.639, 23.08], [9.371, 8.695, 19.261], [10.672, -0.063, 19.827], [5.167, 5.521, 17.675], [1.78, 10.392, 23.502], [9.944, 1.756, 14.546], [2.926, 5.137, 23.078], [10.843, 3.39, 21.965], [2.347, 1.876, 18.351], [8.18, 5.142, 23.065], [4.224, 6.889, 23.451], [5.589, 6.891, 21.975], [4.026, 1.464, 19.254], [4.223, 10.39, 23.456], [7.614, 2.096, 18.408], [0.773, 7.808, 14.757], [10.377, 5.441, 17.734], [9.426, 1.641, 21.483], [10.16, 1.177, 17.568], [1.458, 5.139, 21.682], [5.587, 10.391, 21.978], [4.086, 5.337, 19.379], [8.177, 7.054, 19.488], [1.89, 10.102, 16.14], [4.93, 3.602, 16.031], [4.172, 8.645, 21.495], [8.123, 10.316, 19.466], [10.643, 6.858, 19.891], [4.981, 3.413, 19.572], [2.883, 7.346, 16.992], [6.702, 8.642, 21.682], [5.59, 3.39, 21.975], [1.382, 0.127, 17.958], [10.12, 3.384, 19.743], [6.704, 1.639, 21.688], [0.443, 8.589, 17.936], [10.845, 6.891, 21.964], [4.256, 8.599, 19.384], [9.477, 6.894, 23.433], [7.034, 10.389, 23.5], [8.179, 8.642, 23.067], [9.43, 5.143, 21.48], [6.846, 6.947, 17.98], [1.779, 3.391, 23.502], [9.475, 10.394, 23.443], [4.176, 1.638, 21.494], [5.376, 10.364, 19.847], [2.541, 8.405, 15.346], [3.329, 6.328, 14.658], [8.181, 1.64, 23.071], [10.841, 10.394, 21.968], [4.224, 3.386, 23.451], [6.77, -0.031, 17.905], [9.271, 1.536, 19.363], [6.704, 5.142, 21.681], [7.034, 3.394, 23.496], [1.782, 6.888, 23.496], [5.475, 6.874, 19.829], [9.474, 3.393, 23.436], [1.392, 6.737, 18.238], [4.176, 5.137, 21.495], [6.265, 3.469, 17.636], [1.458, 1.642, 21.686], [7.036, 6.893, 23.495], [2.964, 10.043, 19.086], [5.258, 1.463, 17.705], [9.22, 9.563, 15.345], [6.064, 1.92, 14.51], [7.628, 3.676, 16.015], [9.822, 0.375, 12.369], [10.373, 3.25, 16.315], [7.327, 6.348, 16.083], [7.507, 4.869, 18.515], [7.082, 5.21, 13.8], [7.264, 0.38, 16.052], [8.144, 8.684, 17.534], [3.511, 5.023, 16.167], [4.001, 8.911, 14.093], [5.965, 7.486, 14.01], [2.889, 7.037, 19.633], [3.58, 0.126, 12.924], [3.913, 1.252, 14.366], [1.034, 5.786, 13.854], [5.568, 8.645, 17.814], [9.513, 5.065, 14.899], [6.825, 4.262, 11.606]]}, "run_times": ["melt and quench of 2 cells with the learned potential PET-MAD, 64 runs (165 atoms): 2,070 to 5,464 s each on 4 vCPUs (AMD EPYC, Intel Xeon).", "r²SCAN relaxation, 128 runs (165 atoms): 116 to 907 s each on 16 vCPUs (AMD EPYC, Intel Xeon).", "HSE06 single point, 4 runs (165 atoms): 551 to 879 s each on 16 vCPUs (AMD EPYC, Intel Xeon)."]}